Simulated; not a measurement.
{"material": "amorphous GeO₂", "defect": "interstitial C", "method": "These results are calculated by density functional theory, in the hybrid HSE06 unless a key names another functional. The film is modelled by 6 periodic cells, with no surface, which were chosen from 11 for a low energy and a wide gap. First the learned potential PET-MAD-S 1.6 quenched them from the melt at about 60 K/ps, with springs to keep hot anions from pairing. r²SCAN then aged each by keeping whichever of over 100 local disturbances lowered it, and r²SCAN+rVV10 relaxed it to zero stress. Plain r²SCAN then relaxed its atoms once more. Each site is a random hollow of a cell. The film only relaxes about the defect, and isn't melted or annealed with it, so an impurity that was there during growth may be bonded otherwise. The search can move the defect by a bond or more, and to another place at each charge. Our plane-wave PAW DFT code relaxed each charge at fixed volume and spin, first in r²SCAN (500 eV) from distorted starts and from the neighbouring charges' structures, and then in HSE06 (450 eV) from the best of those, at the k-point (¼, ¼, ¼), with Γ too for the band edges. Spin–orbit coupling and zero-point motion are left out. Charged cells have Kumagai and Oba's correction, and vertical levels that of Gake et al., both in our own code, with the film's dielectric constants from perturbation theory in r²SCAN, at Γ in one to three of its cells. A carrier that is trapped away from the defect gets a point charge of its own, even in a neutral cell. Where such a neutral has one pair and no spin, the defect's point charge is shifted by the dipole of the ions' moves. With a distant carrier the correction is rough, and can be off by more than the error stated below.", "known_error": "In our tests, mostly on vacancies, H and main-group guests in oxides and nitrides, a site's thermodynamic level in HSE06 moved by 0.05 eV in VASP at the same structures (root mean square), by 0.2 in a cell four times as large, and by 0.2 with 60% more starts, which moved a mean of six sites by 0.1. Most hardly moved, and a few by 1 eV or more. Those starts moved HSE06's vertical levels by 0.4 eV, and formation energies in both HSE06 and r²SCAN by 0.2, apart from two sites in Si₃N₄. Where we compared them, HSE06's gaps of such cells lay from about 1.5 eV under measured ones (SiO₂ and AlN) to about 1 over (Nb₂O₅), so whether a level near an edge is in a real film's gap isn't settled.", "check_against_measurements": "In HSE06, eleven vertical levels in amorphous oxides were 0.9 eV from measured absorption, photoemission and detrapping energies (root mean square), which misses our bar of 0.6, though an absorption also has the attraction that these leave out. The error in a change was 1.2 eV, against 2.1 for predicting none. HSE06's thermodynamic levels in two silicate glasses failed against redox potentials in melts: under 80% of pairs were in order, and changes were worse than predicting none. A melt compensates each charge and these cells don't, and the errors follow the defect's charge, by about 1 eV for each unit.", "definitions": "A level is the Fermi level at which two relaxed charges are equal in energy, whatever barrier lies between them. A vertical level keeps the atoms of its first charge, and has no attraction between electron and hole. Each method's edges are its own highest filled and lowest empty levels of the same cell with nothing added. They can be tail states, and they and the film's own traps can lie on the miscoordinated atoms that a fast quench leaves. U is the level at which a charge gains an electron less that at which it loses one. It is given only at sites where every carrier is on or beside the defect, and the spin on the C changes in both steps with no bond between anions made or broken, so its mean needn't be the difference of the mean levels. A carrier counts as spread if under about half of it lies in a sphere of 15 atoms' volume. So small a cell can't hold a shallow, hydrogen-like state. A state with no unpaired electron is spin-restricted. Each method has its own state of each charge, which is the lowest that it found before any correction, except that one with a spread carrier has to be 0.7 eV lower to count, and one with a carrier trapped elsewhere 0.5 eV. Charges that weren't tried can be lower, as the film itself can trap further carriers. A bond is any contact within 0.45 Å of the covalent radii's sum that no third atom bridges at over 80°. But two cations, or two anions, that have two N or O neighbours in common count as bonded only if they share a filled orbital near the gap. Formation energies have the Fermi level at the method's own valence edge, and exchange atoms with graphite. They leave out what the glass itself gained, where undoing the defect shows a gain. If the C held all the change, its formal valence would be the charge. An atom's spin or share is that in its Voronoi cell. Where a state lists contacts between the film's cations, two that have an N or O neighbour in common appear only if they share a filled orbital near the gap. A real bond can be missing from that list.", "charges_tried": ["+2", "+1", "0", "−1", "−2"], "charges_left_out_as_too_large_for_the_cell": ["+4", "+3", "−3", "−4"], "site": "4 of 6", "place_angstrom": [10.86, 10.82, 10.75], "the_host_cells_atoms_by_number_of_bonds_in_r2scan": {"Ge": {"4": 35, "5": 1}, "O": {"2": 71, "3": 1}}, "structure_before_relaxing_made_from_the_r2scan_host": {"lattice_angstrom": [[11.869, 0.055, -0.05], [0.055, 12.059, -0.165], [-0.05, -0.165, 12.231]], "positions_angstrom": {"Ge1": [2.55, 2.88, 2.69], "Ge2": [0.16, 8.13, 9.55], "Ge3": [2.22, 9.86, 6.77], "Ge4": [2.23, 8.12, 4.3], "Ge5": [9.19, 2.96, 6.04], "Ge6": [11.21, 7.44, 3.66], "Ge7": [11.16, 3.97, 8.07], "Ge8": [5.9, 1.23, 11.0], "Ge9": [8.82, 8.25, 9.52], "Ge10": [4.68, 5.85, 8.45], "Ge11": [6.89, 10.37, 10.67], "Ge12": [6.5, 4.24, 6.69], "Ge13": [1.86, 4.73, -0.04], "Ge14": [11.54, 9.73, 1.49], "Ge15": [11.7, 7.22, 0.14], "Ge16": [7.9, 3.45, 0.23], "Ge17": [6.11, 8.48, 0.77], "Ge18": [5.13, 2.55, 4.39], "Ge19": [2.1, 11.96, 1.6], "Ge20": [2.7, 9.53, 9.87], "Ge21": [6.92, 7.27, 6.94], "Ge22": [1.34, 5.29, 4.46], "Ge23": [8.05, 2.07, 3.3], "Ge24": [4.08, 11.91, 5.46], "Ge25": [1.48, 6.04, 7.77], "Ge26": [4.33, 10.14, 2.8], "Ge27": [8.66, 8.74, 4.87], "Ge28": [9.0, 0.45, 7.82], "Ge29": [9.6, 11.22, 3.54], "Ge30": [2.97, 0.39, 11.22], "Ge31": [4.07, 6.73, 11.26], "Ge32": [6.05, 11.85, 8.08], "Ge33": [10.84, 10.35, 6.32], "Ge34": [8.56, 6.64, -0.04], "Ge35": [0.94, 2.29, 9.94], "Ge36": [9.85, 2.2, 10.27], "O37": [4.37, 1.22, 11.84], "O38": [3.28, 5.21, 11.53], "O39": [9.49, 7.68, 3.72], "O40": [2.87, 8.48, 5.87], "O41": [5.21, 7.05, 7.27], "O42": [9.08, 0.69, 3.06], "O43": [11.48, 9.03, -0.09], "O44": [8.48, 9.67, 10.5], "O45": [2.34, 1.27, 9.86], "O46": [1.59, 5.37, 6.18], "O47": [4.82, 11.51, 6.96], "O48": [8.25, 10.3, 4.19], "O49": [10.06, 11.11, 7.69], "O50": [2.01, 1.22, 2.9], "O51": [0.86, 10.82, 2.06], "O52": [10.17, 6.46, 0.57], "O53": [7.54, 5.65, 6.63], "O54": [7.71, 5.16, 0.26], "O55": [5.86, 9.32, 11.59], "O56": [7.14, 8.13, 5.43], "O57": [6.97, 11.96, 11.39], "O58": [2.97, 5.57, 8.55], "O59": [11.41, 1.43, 10.43], "O60": [11.81, 8.03, 2.08], "O61": [10.42, 8.44, 8.9], "O62": [5.25, 6.39, 10.01], "O63": [7.65, 2.96, 6.9], "O64": [6.16, 10.44, 9.09], "O65": [4.88, 11.04, 4.17], "O66": [0.99, 5.97, 0.82], "O67": [6.55, 1.58, 4.04], "O68": [5.6, 1.16, 9.27], "O69": [3.53, 10.83, 10.68], "O70": [0.2, 6.82, 10.7], "O71": [10.42, 4.11, 6.49], "O72": [7.63, 2.86, 1.83], "O73": [0.49, 8.37, 4.62], "O74": [2.22, 3.44, 1.09], "O75": [8.57, 6.8, 10.47], "O76": [0.52, 10.03, 7.06], "O77": [4.27, 3.02, 2.95], "O78": [3.05, 8.03, 10.7], "O79": [5.58, 4.02, 5.22], "O80": [4.06, 1.57, 5.38], "O81": [1.22, 7.71, 8.17], "O82": [4.9, 7.24, 0.55], "O83": [5.77, 9.34, 2.24], "O84": [9.91, 8.88, 6.08], "O85": [9.36, 2.65, 11.87], "O86": [0.59, 2.75, 8.27], "O87": [3.69, 11.22, 1.59], "O88": [1.74, 0.5, 0.17], "O89": [1.66, 3.67, 3.96], "O90": [2.48, 11.26, 5.71], "O91": [5.43, 4.32, 8.06], "O92": [10.85, 11.23, 4.78], "O93": [9.81, 1.43, 6.62], "O94": [7.74, 8.15, 8.17], "O95": [8.78, 1.07, 9.45], "O96": [2.99, 9.04, 3.05], "O97": [2.46, 6.46, 3.79], "O98": [8.94, 3.17, 4.34], "O99": [7.73, 7.87, 0.89], "O100": [10.05, 10.32, 2.1], "O101": [0.96, 9.63, 10.01], "O102": [9.92, 3.64, 9.26], "O103": [11.85, 5.51, 8.38], "O104": [7.47, 12.08, 7.09], "O105": [0.98, 3.76, 10.89], "O106": [3.17, 9.77, 8.22], "O107": [11.57, 5.76, 3.92], "O108": [6.6, 2.77, 11.36], "C109": [10.86, 10.82, 10.75]}}, "gap_in_hse06_ev": 5.14, "gap_in_r2scan_ev": 3.87, "levels": [{"charges": "+2/+1", "above_valence_edge_in_hse06_ev": 3.05, "below_conduction_edge_in_hse06_ev": 2.09, "above_valence_edge_in_r2scan_ev": 2.11, "notes_on_hse06": ["Here the spin changes on the atoms beside the C, and hardly on the C itself."]}, {"charges": "+1/0", "above_valence_edge_in_hse06_ev": 2.36, "below_conduction_edge_in_hse06_ev": 2.77, "above_valence_edge_in_r2scan_ev": 1.5, "notes_on_hse06": ["Here the spin changes on the atoms beside the C, and hardly on the C itself."]}, {"charges": "0/−1", "above_valence_edge_in_hse06_ev": 4.91, "below_conduction_edge_in_hse06_ev": 0.23, "above_valence_edge_in_r2scan_ev": 3.92, "notes_on_hse06": ["Here a carrier lies mainly on the film's atoms beyond the defect's first neighbours at charge −1, in a trap that the film has anyway or that the defect made."]}, {"charges": "−1/−2", "above_valence_edge_in_hse06_ev": null, "below_conduction_edge_in_hse06_ev": null, "notes_on_hse06": ["Here there is no value, as our model of point charges can't reliably place the carriers of charge −2."]}, {"charges": "+2/0", "above_valence_edge_in_hse06_ev": 2.71, "below_conduction_edge_in_hse06_ev": 2.43, "above_valence_edge_in_r2scan_ev": 1.81}, {"charges": "0/−2", "above_valence_edge_in_hse06_ev": null, "below_conduction_edge_in_hse06_ev": null, "notes_on_hse06": ["Here there is no value, as our model of point charges can't reliably place the carriers of charge −2."]}], "vertical_levels": [{"from_charge": "+1", "to_charge": "+2", "above_valence_edge_in_hse06_ev": -0.38, "below_conduction_edge_in_hse06_ev": 5.51, "notes_on_hse06": ["Here it lies within the valence band."]}, {"from_charge": "+1", "to_charge": "0", "above_valence_edge_in_hse06_ev": 3.82, "below_conduction_edge_in_hse06_ev": 1.31}, {"from_charge": "0", "to_charge": "+1", "above_valence_edge_in_hse06_ev": 0.75, "below_conduction_edge_in_hse06_ev": 4.39}], "states_in_hse06": [{"charge": "+2", "unpaired_electrons": 0, "carriers": "on or beside the defect", "lowest_of_the_charges_tried_at_fermi_levels": "unknown, as one charge has no reliable energy", "formation_energy_in_r2scan_ev": -2.23, "correction_included_in_hse06_ev": 1.05, "bonds_of_the_added_C": "O at 1.18, O at 1.31, Ge at 2.04 Å", "other_minima": [{"uncorrected_energy_over_this_in_hse06_ev": 0.25, "unpaired_electrons": 0}], "unpaired_electrons_tried_in_either_method": [0, 2], "starts": {"HSE06": 2, "r²SCAN": 19}, "largest_force_ev_per_angstrom": 0.006, "relaxed_positions_of_atoms_that_moved_over_0.15_angstrom": {"Ge2": [-0.41, 7.12, 9.15], "Ge3": [2.01, 9.88, 6.85], "Ge5": [9.2, 3.02, 6.21], "Ge6": [11.26, 7.63, 3.07], "Ge7": [11.07, 3.99, 8.29], "Ge8": [5.93, 1.11, 11.18], "Ge9": [8.56, 8.06, 9.32], "Ge10": [4.68, 6.22, 8.15], "Ge13": [2.05, 4.63, -0.11], "Ge14": [11.89, 10.14, 1.03], "Ge15": [11.64, 6.91, 0.07], "Ge18": [5.17, 2.43, 4.48], "Ge19": [2.39, 11.95, 1.77], "Ge20": [2.51, 9.59, 10.08], "Ge21": [6.92, 7.32, 6.53], "Ge22": [1.17, 5.36, 4.23], "Ge23": [8.15, 2.17, 3.37], "Ge24": [4.22, 11.7, 5.55], "Ge25": [1.76, 6.72, 7.01], "Ge26": [4.69, 10.1, 2.98], "Ge27": [8.77, 8.82, 4.46], "Ge28": [8.84, 0.44, 7.83], "Ge29": [9.78, 11.38, 3.28], "Ge31": [3.93, 6.85, 11.15], "Ge32": [5.94, 11.91, 8.2], "Ge33": [10.7, 10.47, 6.13], "Ge34": [8.5, 6.49, -0.22], "Ge36": [9.83, 1.99, 10.36], "O37": [4.41, 1.08, 12.03], "O38": [3.23, 5.26, 11.2], "O39": [9.56, 7.83, 3.23], "O40": [2.31, 8.22, 6.01], "O41": [5.18, 7.22, 6.8], "O42": [9.16, 0.85, 2.88], "O43": [10.73, 10.95, -1.23], "O44": [8.37, 9.39, 10.41], "O46": [0.85, 5.72, 5.94], "O47": [4.57, 11.57, 7.23], "O48": [8.42, 10.39, 3.79], "O49": [9.67, 10.96, 7.42], "O51": [1.33, 10.61, 2.1], "O52": [10.12, 6.22, 0.43], "O53": [7.48, 5.69, 6.25], "O54": [7.66, 5.04, 0.07], "O56": [7.28, 8.22, 5.1], "O57": [7.02, 11.82, 11.45], "O58": [3.0, 5.86, 7.79], "O60": [11.72, 8.24, 1.35], "O61": [10.11, 8.05, 8.53], "O62": [4.9, 6.96, 9.7], "O63": [7.67, 3.09, 7.06], "O65": [5.23, 10.76, 4.49], "O66": [1.11, 5.91, 0.63], "O68": [5.51, 1.12, 9.48], "O70": [-0.18, 7.52, 10.85], "O71": [10.38, 4.21, 6.71], "O72": [7.77, 3.15, 2.02], "O73": [0.56, 8.55, 3.98], "O74": [2.56, 3.54, 1.12], "O75": [8.56, 6.61, 10.3], "O76": [0.36, 10.26, 7.0], "O77": [4.31, 3.03, 3.1], "O78": [2.69, 8.11, 10.95], "O79": [5.39, 3.83, 5.48], "O80": [4.08, 1.3, 5.25], "O81": [0.9, 7.7, 8.15], "O82": [4.85, 7.2, 0.41], "O83": [5.96, 9.23, 2.21], "O84": [10.06, 8.91, 5.65], "O85": [9.36, 2.42, 11.97], "O86": [0.58, 2.86, 8.38], "O87": [4.02, 11.36, 1.98], "O88": [1.89, 0.33, 0.3], "O90": [2.65, 10.87, 5.57], "O91": [5.58, 4.73, 8.15], "O92": [10.85, 11.45, 4.67], "O93": [9.78, 1.48, 6.8], "O94": [7.43, 8.03, 8.02], "O95": [8.77, 0.87, 9.52], "O96": [3.42, 8.93, 3.27], "O98": [9.04, 3.16, 4.5], "O99": [7.73, 7.76, 0.69], "O100": [10.44, 10.59, 1.87], "O101": [0.84, 10.14, 10.42], "O102": [9.84, 3.46, 9.41], "O103": [11.68, 5.49, 8.89], "O104": [7.25, 12.31, 7.12], "O105": [0.96, 3.61, 11.05], "O106": [2.79, 9.58, 8.35], "O107": [11.65, 5.96, 3.25], "O108": [6.59, 2.62, 11.58], "C109": [11.75, 10.35, 11.25]}}, {"charge": "+1", "unpaired_electrons": 1, "carriers": "on or beside the defect", "lowest_of_the_charges_tried_at_fermi_levels": "unknown, as one charge has no reliable energy", "formation_energy_in_r2scan_ev": -0.11, "correction_included_in_hse06_ev": 0.35, "bonds_of_the_added_C": "O at 1.25, O at 1.27, Ge at 2.00 Å", "atoms_with_most_spin": [{"atom": "Ge14", "spin": 0.57, "from_the_added_atom_angstrom": 2.9, "bonds": "O at 1.75, O at 1.75, O at 1.93 Å"}, {"atom": "O51", "spin": 0.14, "from_the_added_atom_angstrom": 3.6, "bonds": "Ge at 1.74, Ge at 1.75 Å"}, {"atom": "O100", "spin": 0.13, "from_the_added_atom_angstrom": 4.0, "bonds": "Ge at 1.75, Ge at 1.77 Å"}], "unpaired_electrons_tried_in_either_method": [1], "starts": {"HSE06": 3, "r²SCAN": 26}, "largest_force_ev_per_angstrom": 0.01, "relaxed_positions_of_atoms_that_moved_over_0.15_angstrom": {"Ge1": [2.79, 3.15, 2.81], "Ge2": [-0.11, 7.76, 9.83], "Ge3": [2.17, 10.02, 6.66], "Ge4": [2.18, 8.37, 4.06], "Ge6": [11.23, 7.46, 3.26], "Ge8": [6.04, 1.21, 10.74], "Ge9": [8.64, 8.07, 9.58], "Ge12": [6.6, 4.24, 6.88], "Ge13": [1.9, 4.51, -0.04], "Ge14": [11.22, 11.25, 0.85], "Ge15": [11.34, 6.34, 0.42], "Ge17": [5.96, 8.52, 0.79], "Ge18": [5.27, 2.59, 4.6], "Ge19": [2.22, 12.39, 1.45], "Ge20": [2.82, 9.77, 9.88], "Ge22": [1.4, 5.55, 4.45], "Ge26": [4.26, 10.4, 2.65], "Ge28": [9.16, 0.45, 7.88], "Ge30": [3.11, 0.6, 11.0], "Ge31": [3.79, 6.91, 11.35], "Ge32": [6.19, 11.69, 7.94], "Ge34": [8.18, 6.47, 0.05], "Ge35": [1.03, 2.21, 9.78], "O37": [4.49, 1.51, 11.47], "O38": [2.47, 5.88, 11.71], "O40": [2.84, 8.79, 5.62], "O43": [11.34, 9.89, -0.51], "O45": [2.25, 0.99, 9.54], "O46": [1.32, 6.05, 6.11], "O47": [5.05, 11.25, 6.75], "O48": [8.26, 10.17, 3.99], "O49": [10.3, 11.16, 7.73], "O50": [2.04, 1.57, 2.82], "O51": [0.9, 11.27, 1.69], "O52": [9.69, 5.96, 0.74], "O53": [7.62, 5.65, 6.78], "O54": [7.25, 5.03, 0.26], "O58": [2.96, 5.45, 8.29], "O59": [11.48, 1.63, 10.54], "O60": [11.7, 7.6, 1.57], "O61": [10.26, 8.03, 8.95], "O62": [4.9, 6.39, 10.12], "O65": [4.69, 11.32, 4.04], "O66": [0.34, 4.8, 0.69], "O67": [6.67, 1.62, 4.22], "O68": [5.76, 1.06, 9.03], "O69": [3.74, 11.02, 10.61], "O70": [-0.3, 6.57, 11.06], "O73": [0.42, 8.57, 4.09], "O74": [2.86, 3.8, 1.21], "O75": [8.28, 6.69, 10.59], "O76": [0.48, 9.76, 6.86], "O77": [4.48, 3.01, 3.13], "O78": [2.93, 8.34, 10.8], "O79": [5.66, 4.08, 5.42], "O80": [4.24, 1.67, 5.66], "O81": [1.22, 7.67, 8.68], "O82": [4.69, 7.34, 0.61], "O83": [5.69, 9.56, 2.15], "O85": [9.43, 2.8, 11.94], "O87": [3.74, 11.55, 1.44], "O88": [1.97, 0.98, 0.02], "O89": [1.96, 3.95, 4.12], "O90": [2.46, 11.57, 5.92], "O91": [5.55, 4.36, 8.27], "O95": [8.94, 1.07, 9.51], "O96": [2.91, 9.33, 2.82], "O97": [2.51, 6.69, 3.7], "O99": [7.51, 7.78, 0.99], "O100": [10.25, 10.39, 2.02], "O101": [1.13, 10.3, 10.52], "O104": [7.71, 11.9, 7.12], "O105": [1.81, 3.44, 10.72], "O106": [2.98, 9.81, 8.19], "O107": [11.67, 5.84, 3.76], "O108": [6.92, 2.64, 11.1], "C109": [12.09, 9.53, 10.77]}}, {"charge": "0", "unpaired_electrons": 0, "carriers": "on or beside the defect", "lowest_of_the_charges_tried_at_fermi_levels": "unknown, as one charge has no reliable energy", "formation_energy_in_r2scan_ev": 1.39, "bonds_of_the_added_C": "O at 1.12 Å", "unpaired_electrons_tried_in_either_method": [0, 2], "starts": {"HSE06": 3, "r²SCAN": 29}, "largest_force_ev_per_angstrom": 0.049, "relaxed_positions_of_atoms_that_moved_over_0.15_angstrom": {"Ge1": [2.92, 3.4, 2.7], "Ge2": [0.03, 8.08, 9.7], "Ge3": [2.04, 10.2, 6.64], "Ge4": [2.17, 8.34, 4.15], "Ge5": [9.51, 2.84, 6.12], "Ge6": [11.25, 7.27, 3.25], "Ge7": [11.34, 3.89, 8.16], "Ge8": [5.76, 1.09, 11.3], "Ge10": [4.8, 5.72, 8.45], "Ge12": [6.75, 4.25, 6.66], "Ge13": [1.91, 4.62, -0.15], "Ge14": [12.17, 10.13, 1.52], "Ge15": [11.29, 6.43, 0.22], "Ge16": [7.76, 3.49, 0.41], "Ge17": [5.84, 8.53, 0.69], "Ge18": [5.4, 2.61, 4.29], "Ge19": [2.1, 12.41, 1.89], "Ge20": [2.62, 9.48, 9.71], "Ge22": [1.51, 5.47, 4.56], "Ge23": [8.36, 2.02, 3.28], "Ge24": [4.16, 12.07, 5.51], "Ge26": [4.34, 10.39, 2.92], "Ge27": [8.72, 8.57, 4.61], "Ge29": [9.65, 11.1, 3.35], "Ge30": [2.81, 0.06, 11.32], "Ge31": [3.9, 6.79, 11.1], "Ge32": [6.04, 12.13, 8.2], "Ge33": [10.62, 10.37, 6.25], "Ge34": [8.13, 6.54, -0.11], "Ge35": [1.09, 2.07, 10.01], "O37": [4.14, 1.01, 11.88], "O38": [2.42, 5.92, 11.33], "O39": [9.54, 7.43, 3.55], "O40": [2.58, 8.78, 5.77], "O41": [5.34, 6.98, 7.35], "O42": [9.04, 0.51, 2.76], "O43": [9.79, 12.14, -0.21], "O45": [2.05, 0.64, 9.86], "O46": [1.2, 5.78, 6.23], "O47": [4.71, 12.11, 7.14], "O48": [8.3, 10.07, 3.84], "O49": [9.76, 10.93, 7.67], "O50": [1.92, 2.01, 2.46], "O51": [0.85, 11.49, 2.63], "O52": [9.64, 6.07, 0.57], "O53": [7.73, 5.69, 6.66], "O54": [7.2, 5.09, 0.02], "O55": [5.85, 9.07, 11.33], "O56": [7.21, 8.01, 5.3], "O57": [6.78, 11.74, 11.55], "O58": [3.11, 5.4, 8.23], "O59": [11.47, 1.76, 10.79], "O60": [11.79, 7.36, 1.59], "O62": [5.1, 5.92, 10.16], "O63": [7.92, 2.99, 6.81], "O64": [6.09, 10.6, 9.03], "O65": [4.94, 10.87, 4.48], "O66": [0.21, 4.83, 0.12], "O67": [6.81, 1.64, 4.0], "O68": [5.78, 1.33, 9.57], "O69": [3.45, 10.53, 10.83], "O70": [-0.41, 7.18, 11.1], "O71": [10.71, 4.04, 6.55], "O72": [8.13, 3.25, 2.09], "O73": [0.42, 8.5, 3.96], "O74": [2.75, 4.49, 1.36], "O75": [8.33, 6.84, 10.45], "O76": [0.35, 10.17, 6.93], "O77": [4.64, 3.16, 2.83], "O78": [3.48, 7.99, 9.91], "O79": [5.82, 4.04, 5.2], "O80": [4.19, 1.63, 5.06], "O81": [1.19, 7.65, 8.44], "O82": [4.51, 7.41, 0.45], "O83": [5.62, 9.64, 2.01], "O84": [9.93, 8.81, 5.86], "O85": [9.15, 2.86, 11.8], "O86": [0.7, 2.6, 8.4], "O87": [3.75, 11.83, 2.15], "O88": [1.67, 0.23, 0.34], "O89": [2.29, 3.98, 4.22], "O90": [2.48, 11.59, 5.68], "O91": [5.67, 4.26, 8.02], "O92": [10.51, 11.43, 4.86], "O93": [10.06, 1.43, 6.98], "O95": [8.96, 1.0, 9.62], "O96": [3.0, 9.27, 2.95], "O97": [2.6, 6.68, 3.92], "O98": [9.46, 2.77, 4.4], "O99": [7.38, 7.74, 0.92], "O100": [10.49, 10.14, 2.19], "O101": [0.94, 9.47, 10.24], "O103": [12.14, 5.31, 8.73], "O104": [7.44, 12.37, 7.22], "O105": [2.09, 3.13, 10.99], "O106": [2.9, 10.14, 8.14], "O107": [11.79, 5.69, 3.8], "O108": [6.32, 2.41, 12.21], "C109": [10.46, 11.15, 11.82]}}, {"charge": "−1", "unpaired_electrons": 1, "carriers": "some trapped elsewhere in the film", "lowest_of_the_charges_tried_at_fermi_levels": "unknown, as one charge has no reliable energy", "formation_energy_in_r2scan_ev": 5.31, "correction_included_in_hse06_ev": 0.18, "bonds_of_the_added_C": "O at 1.23, O at 1.29, Ge at 1.98 Å", "atoms_with_most_spin": [{"atom": "Ge25", "spin": 0.52, "from_the_added_atom_angstrom": 4.8, "bonds": "O at 1.78, O at 1.82, O at 1.83, O at 2.19 Å"}, {"atom": "O46", "spin": 0.15, "from_the_added_atom_angstrom": 6.5, "bonds": "Ge at 1.73, Ge at 1.83 Å"}, {"atom": "O81", "spin": 0.1, "from_the_added_atom_angstrom": 2.7, "bonds": "Ge at 1.76, Ge at 1.97, Ge at 2.19 Å"}], "other_minima": [{"uncorrected_energy_over_this_in_hse06_ev": 0.84, "unpaired_electrons": 1, "carriers": "some spread over the cell"}], "unpaired_electrons_tried_in_either_method": [1, 3], "starts": {"HSE06": 3, "r²SCAN": 34}, "largest_force_ev_per_angstrom": 0.038, "relaxed_positions_of_atoms_that_moved_over_0.15_angstrom": {"Ge1": [2.76, 2.99, 2.68], "Ge2": [-0.1, 7.58, 10.02], "Ge4": [2.15, 8.21, 4.0], "Ge6": [11.16, 7.44, 3.32], "Ge7": [11.24, 4.34, 8.03], "Ge8": [5.95, 1.12, 10.73], "Ge9": [8.71, 8.0, 9.67], "Ge11": [6.91, 10.24, 10.58], "Ge12": [6.57, 4.21, 6.93], "Ge13": [1.93, 4.48, -0.01], "Ge14": [10.98, 11.48, 0.81], "Ge15": [11.33, 6.17, 0.54], "Ge18": [5.2, 2.57, 4.62], "Ge19": [2.11, 12.18, 1.34], "Ge20": [2.49, 9.36, 9.79], "Ge25": [1.61, 6.38, 7.54], "Ge26": [4.19, 10.27, 2.57], "Ge28": [9.26, 0.55, 7.84], "Ge30": [2.94, 0.35, 10.85], "Ge31": [3.83, 6.86, 11.48], "Ge32": [6.27, 11.68, 7.9], "Ge34": [8.21, 6.41, 0.17], "Ge35": [1.08, 2.38, 9.71], "Ge36": [9.93, 2.53, 10.24], "O37": [4.36, 1.2, 11.38], "O38": [2.48, 5.92, 12.0], "O40": [2.86, 8.68, 5.52], "O41": [5.21, 6.99, 7.41], "O42": [9.14, 0.73, 3.25], "O43": [11.2, 9.73, -0.31], "O45": [2.19, 1.09, 9.44], "O46": [1.39, 5.2, 6.15], "O47": [5.2, 11.23, 6.64], "O49": [10.44, 11.29, 7.76], "O50": [2.22, 1.35, 2.74], "O51": [0.75, 11.22, 1.7], "O52": [9.67, 5.82, 0.89], "O54": [7.2, 5.01, 0.32], "O55": [5.93, 9.18, 11.53], "O57": [6.97, 11.86, 11.22], "O58": [2.94, 5.53, 8.36], "O59": [11.52, 1.88, 10.5], "O60": [11.68, 7.47, 1.64], "O61": [10.31, 7.89, 9.03], "O62": [4.89, 6.22, 10.24], "O63": [7.76, 2.96, 7.01], "O64": [6.23, 10.33, 8.98], "O65": [4.54, 11.24, 3.95], "O66": [0.4, 4.66, 0.82], "O67": [6.61, 1.64, 4.2], "O68": [5.82, 1.05, 8.98], "O69": [3.43, 10.81, 10.29], "O70": [-0.36, 6.27, 11.13], "O71": [10.38, 4.34, 6.51], "O72": [7.67, 2.67, 1.81], "O73": [0.42, 8.5, 4.12], "O74": [2.93, 3.57, 1.05], "O75": [8.34, 6.65, 10.72], "O76": [0.52, 9.63, 6.89], "O77": [4.41, 3.14, 3.2], "O78": [3.2, 8.39, 11.05], "O79": [5.58, 4.01, 5.51], "O80": [4.16, 1.58, 5.6], "O81": [1.41, 7.83, 9.16], "O83": [5.71, 9.54, 2.15], "O84": [9.78, 8.95, 6.23], "O85": [9.33, 2.94, 11.81], "O86": [0.58, 3.01, 8.16], "O87": [3.63, 11.3, 1.29], "O88": [1.87, 0.84, -0.08], "O89": [1.64, 3.78, 3.74], "O90": [2.5, 11.44, 5.99], "O91": [5.56, 4.34, 8.34], "O93": [9.96, 1.58, 6.62], "O94": [7.63, 8.01, 8.33], "O95": [9.0, 1.29, 9.41], "O96": [2.96, 9.04, 2.73], "O99": [7.6, 7.76, 1.08], "O100": [10.2, 10.42, 2.12], "O101": [0.96, 10.08, 10.64], "O102": [10.03, 3.98, 9.26], "O103": [11.99, 5.87, 8.37], "O104": [7.82, 11.91, 7.13], "O105": [1.85, 3.63, 10.64], "O106": [3.04, 9.53, 8.13], "O108": [6.67, 2.59, 11.24], "C109": [11.92, 9.32, 11.0]}}, {"charge": "−2", "unpaired_electrons": 0, "carriers": "some trapped elsewhere in the film", "lowest_of_the_charges_tried_at_fermi_levels": "unknown, as one charge has no reliable energy", "bonds_of_the_added_C": "O at 1.24, O at 1.26, Ge at 2.05 Å", "trapped_pairs": [{"what": "a pair of electrons", "mainly_on": [{"atom": "Ge14", "share": 0.41, "from_the_added_atom_angstrom": 3.1, "bonds": "O at 1.86, O at 1.88, O at 2.13 Å"}, {"atom": "O100", "share": 0.12, "from_the_added_atom_angstrom": 3.9, "bonds": "Ge at 1.72, Ge at 1.88 Å"}, {"atom": "O51", "share": 0.1, "from_the_added_atom_angstrom": 3.9, "bonds": "Ge at 1.71, Ge at 1.86 Å"}]}, {"what": "a pair of electrons", "mainly_on": [{"atom": "Ge25", "share": 0.39, "from_the_added_atom_angstrom": 4.8, "bonds": "O at 1.84, O at 1.98, O at 2.13, O at 2.23 Å"}]}], "unpaired_electrons_tried_in_either_method": [0, 2], "starts": {"HSE06": 1, "r²SCAN": 34}, "largest_force_ev_per_angstrom": 0.031, "relaxed_positions_of_atoms_that_moved_over_0.15_angstrom": {"Ge1": [2.8, 3.15, 2.74], "Ge2": [-0.17, 7.18, 9.75], "Ge3": [2.09, 10.11, 6.82], "Ge5": [9.34, 3.05, 5.98], "Ge6": [11.24, 7.45, 3.32], "Ge7": [11.62, 4.35, 7.64], "Ge8": [5.94, 1.17, 10.78], "Ge9": [8.71, 8.05, 9.68], "Ge10": [4.65, 5.69, 8.63], "Ge12": [6.69, 4.22, 6.96], "Ge13": [1.92, 4.58, 0.01], "Ge14": [10.84, 11.59, 0.75], "Ge15": [11.3, 6.2, 0.52], "Ge16": [7.82, 3.5, 0.1], "Ge17": [5.96, 8.63, 0.8], "Ge18": [5.26, 2.7, 4.58], "Ge19": [1.89, 12.39, 1.57], "Ge20": [2.28, 9.36, 10.02], "Ge22": [1.13, 5.18, 4.67], "Ge25": [1.79, 6.63, 7.51], "Ge26": [3.98, 10.19, 2.71], "Ge28": [9.19, 0.63, 7.8], "Ge29": [9.6, 11.09, 3.45], "Ge30": [2.89, 0.35, 11.1], "Ge31": [3.88, 6.82, 11.37], "Ge32": [6.2, 11.79, 7.91], "Ge34": [8.15, 6.53, 0.25], "Ge35": [1.14, 2.41, 9.75], "Ge36": [10.0, 2.74, 10.0], "O37": [4.41, 1.08, 11.55], "O38": [2.44, 6.04, 11.95], "O40": [2.89, 8.99, 5.72], "O41": [5.25, 6.91, 7.47], "O43": [11.6, 8.89, -1.24], "O45": [2.21, 1.05, 9.65], "O46": [1.09, 4.85, 6.37], "O47": [5.08, 11.33, 6.69], "O48": [8.23, 10.17, 4.08], "O49": [10.28, 11.3, 7.75], "O50": [2.6, 1.43, 2.86], "O51": [0.25, 12.16, 1.99], "O52": [9.64, 5.97, 0.97], "O53": [7.68, 5.65, 6.91], "O54": [7.18, 5.1, 0.38], "O55": [6.03, 9.29, 11.52], "O56": [7.17, 7.99, 5.51], "O57": [7.08, 11.97, 11.19], "O59": [11.51, 2.0, 10.49], "O60": [11.73, 7.49, 1.63], "O61": [10.22, 7.75, 8.93], "O62": [4.97, 5.91, 10.34], "O63": [7.87, 2.96, 6.96], "O65": [4.42, 11.25, 4.01], "O66": [0.4, 4.72, 0.87], "O67": [6.54, 1.71, 3.92], "O68": [5.73, 1.14, 9.04], "O69": [3.18, 10.73, 10.82], "O70": [-0.43, 6.07, 11.08], "O71": [10.5, 4.28, 6.26], "O72": [7.95, 2.68, 1.62], "O73": [0.49, 8.49, 4.16], "O74": [2.95, 3.76, 1.13], "O75": [8.29, 6.79, 10.81], "O76": [0.41, 9.72, 6.82], "O77": [4.4, 3.5, 3.32], "O78": [3.55, 8.24, 10.48], "O79": [5.8, 4.08, 5.48], "O80": [4.26, 1.68, 5.58], "O81": [1.34, 7.86, 9.19], "O82": [4.79, 7.37, 0.62], "O83": [5.53, 9.76, 2.04], "O84": [9.69, 8.97, 6.23], "O85": [9.29, 3.33, 11.48], "O86": [0.81, 2.95, 8.14], "O87": [2.96, 11.0, 1.57], "O88": [1.89, 1.07, 0.15], "O89": [1.55, 3.78, 3.75], "O90": [2.41, 11.68, 6.07], "O91": [5.59, 4.24, 8.3], "O92": [10.7, 11.22, 4.82], "O93": [9.98, 1.52, 6.52], "O94": [7.55, 8.11, 8.39], "O95": [9.02, 1.43, 9.33], "O96": [3.18, 8.68, 3.05], "O97": [2.39, 6.39, 4.38], "O99": [7.49, 7.85, 1.18], "O100": [10.25, 10.36, 2.04], "O101": [0.56, 10.39, 12.07], "O102": [10.26, 4.0, 8.85], "O103": [12.09, 5.92, 8.38], "O104": [7.71, 12.06, 7.09], "O105": [1.91, 3.66, 10.7], "O106": [2.68, 10.04, 8.42], "C109": [12.48, 9.57, 11.15]}}]}